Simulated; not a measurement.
{"formula": "Ba2InSbSe5", "space_group": "Cmc2_1", "property": "point defect", "of": {"defect": "Mg on In's site"}, "method": {"name": "r²SCAN+rVV10 supercell at one k-point, searched from several starting structures in PBEsol, corrected for its size, and set against HSE06's band edges", "program": "VASP 6.6.1, with our DFT code for the band edges and the permittivity, and pydefect 0.10.1 for the correction", "known_error": "Twenty-four acceptors' levels were 0.26 eV from measured ones on average, and mostly too deep; formation energies were 0.5 eV off for Schottky and Frenkel pairs, nearly all in halides, and a like calculation of neutral oxygen vacancies was 0.8 eV off."}, "notes": ["Only the nearest neighbours are listed, so longer bonds may be left out.", "The remaining notes are on the crystal's structure and ground state.", "Without spin–orbit coupling, a narrow gap in r²SCAN+rVV10 of a compound of Sb, Te, Hg or Tl can be too wide as well as too narrow."], "caution": "Some of these results are doubtful; see the notes after them.", "structure": {"cell": {"a": 4.304, "b": 19.022, "c": 13.157}, "sites": [["Ba", "4a", 0, 0.1134, 0], ["Ba", "4a", 0, 0.1297, 0.3788], ["In", "4a", 0, 0.4393, 0.2418], ["Sb", "4a", 0, 0.218, 0.6658], ["Se", "4a", 0, 0.0439, 0.6306], ["Se", "4a", 0, 0.2836, 0.0252], ["Se", "4a", 0, 0.3104, 0.3213], ["Se", "4a", 0, 0.3545, 0.687], ["Se", "4a", 0, 0.4963, 0.9121]], "relaxed_in": "r²SCAN+rVV10", "starting_structure": "a measured one from the Crystallography Open Database"}, "values": {"host_band_gap_eV": 1.48, "stable_charges": [0, -1], "transition_levels": [{"charges": "0/-1", "above_valence_band_eV": 0.01, "below_conduction_band_eV": 1.47, "kind": "shallow acceptor"}], "formation_energy_with_fermi_level_at_valence_band_top_eV": {"+1": 0.76, "0": 0.63, "-1": 0.64}, "formation_energy_with_fermi_level_in_mid_gap_eV": -0.1, "growth_for_these_energies": {"favours_the_defect": "most", "chemical_potentials_from_elements_at_0_K_eV": {"Mg": -2.61, "In": -1.6}, "in_equilibrium_with": ["solid MgSe from the Materials Project", "solid Ba₂MgSe₃ (structure by analogy)", "solid Ba₃Sb₂Se₇ from the Materials Project"]}}, "ground_state": {"method": "r²SCAN+rVV10", "program": "our DFT code", "energy_above_hull_meV_per_atom": 0, "magnetic_order": "none"}, "notes_on_the_results": {"notes": ["By its imaginary polar vibration the perfect crystal would distort at 0 K, and these numbers are for the undistorted form.", "Charges from +1 to −1 were calculated, in a supercell of 54 atoms whose images lie 11.5 Å apart. There, at one mean-value k-point, away from Γ, VASP relaxed ten defect structures with PBEsol, and then, with r²SCAN+rVV10, the best at each charge that the defect held. A relaxation stops, often at its first step in the second functional, once it is predicted to gain under 4 meV more in the first or 8 meV in the second, and that gain is counted. One that runs out of steps may have up to 50 meV left. The size correction (after Kumagai and Oba) uses a static permittivity taken as 15 to over 200 by axis. In our DFT code's perturbation theory with r²SCAN a polar vibration is imaginary, at 38i cm⁻¹, so the crystal has no static permittivity of its own, and that vibration is taken as real and very soft.", "Aligned by the mean electrostatic potential, HSE06's valence-band top lies 0.19 eV below r²SCAN+rVV10's, and its conduction-band bottom 0.18 eV above r²SCAN+rVV10's, whose gap is 1.10 eV with the supercell's settings. These values leave out spin–orbit coupling, which narrows the ground state's gap by 0.03 eV. Unless it is said below, a deep level stays put while those edges move, so its depth changes by that edge's shift.", "The level (0/−1) is shallow: no deeper state of its hole was found by a search that began in PBEsol, and a hydrogen-like model with a calculated band mass of 0.6 free-electron masses binds it by under 0.01 eV. No positive state was found to be stable in the gap (though the crossing (+1/−1) lies only 0.06 eV inside the valence band).", "At a charge of −1, it has 4 Se at 2.51 to 2.70 Å, where In had 4 Se at 2.55 to 2.66 Å.", "At a charge of +1 it or the atoms near it can rearrange, but the best such structure that was found misses being stable by 0.13 eV where it comes nearest: it has 4 Se at 2.51 to 2.64 Å, where In had 4 Se at 2.55 to 2.66 Å, and lies 0.7 Å off the site, and one Se atom has moved 1.1 Å towards the defect's site, and two Se have formed a bond of 2.44 Å.", "With the Fermi level less than 0.84 eV below the conduction-band bottom its energy is below zero, so it would form until it had pushed the Fermi level back."]}, "run_times": {"this_property": ["Our DFT code, r²SCAN single point, 2 runs (18 atoms): 50 s (20 k-points) and 2.4 min (80 k-points) on 4 vCPUs (Intel Xeon).", "Our DFT code, r²SCAN single point with band energies, 2 runs (18 atoms, 20 k-points): 12 s (bands at 21 k-points) and 18 s (bands at 49 k-points) on 16 vCPUs (AMD EPYC).", "Our DFT code, r²SCAN single point with band energies (18 atoms, 20 k-points, bands at 17 k-points): 2.0 min on 4 vCPUs (Intel Xeon).", "Our DFT code, HSE06 single point with band energies (18 atoms, 40 k-points, bands at 2 k-points): 6.8 min on 32 vCPUs (AMD EPYC).", "Our DFT code, r²SCAN single point with band energies (18 atoms, 60 k-points, bands at 4 k-points): 43 s on 4 vCPUs (AMD EPYC).", "Our DFT code, r²SCAN DFPT Γ-point phonons, permittivity and Born charges with their ground state (18 atoms, 40 k-points, further k-points of its own for the field's response): 3.2 min on 16 vCPUs (AMD EPYC).", "Our DFT code, r²SCAN DFPT Γ-point phonons with their ground state (18 atoms, 120 k-points): 3.2 min on 16 vCPUs (AMD EPYC).", "pydefect, finite-size charge corrections, 13 runs: 2 to 5 s each on 4 vCPUs (Intel Xeon), summing to 39 s.", "Its runs, timed or not, include those on the perfect crystal, and any on an element, but not those behind its hull of competing phases."]}}